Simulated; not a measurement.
{"formula": "ScTi5N4", "space_group": "C2/m", "property": "Bader charges", "method": {"name": "r²SCAN, with Bader's analysis of the density", "program": "our DFT code", "known_error": "In our tests on over 100 crystals, our DFT code's and VASP's mean charges of an element differed by 0.01 e in the median, and by about 0.3 e at most, in perchlorates, where our DFT code's match a calculation with all the electrons."}, "notes": ["Sites are numbered by element in the order of the structure's list, and are given only where an element's atoms differ by 0.05 e or more.", "A Bader charge is not an oxidation state: in a salt it's usually smaller, and in an alloy it also counts how the atoms share the space.", "Our own script averages the atoms' charges, and gives any maximum of the density on a bond between two like atoms of a non-metal or metalloid to those atoms.", "Electrons between the atoms, as in an electride, count as an atom's unless the density has a maximum there."], "values": {"mean_charges_e": {"Sc": 1.72, "Ti": 1.19, "N": -1.92}, "charges_of_unlike_sites_e": {"Ti1": 1.37, "Ti2": 1.03, "Ti3": 1.26}, "mean_basin_volumes_Å3": {"Sc": 8.2, "Ti": 12.1, "N": 12.0}}, "structure": {"cell": {"a": 12.901, "b": 3.045, "c": 6.152, "beta": 105.17}, "sites": [["Sc", "2a", 0, 0, 0], ["Ti", "2c", 0, 0, 0.5], ["Ti", "4i", 0.3268, 0, 0.6802], ["Ti", "4i", 0.3366, 0, 0.1496], ["N", "4i", 0.172, 0, 0.0894], ["N", "4i", 0.4944, 0, 0.7346]], "relaxed_in": "r²SCAN", "starting_structure": "a calculated one from the Alexandria database"}, "ground_state": {"method": "r²SCAN", "program": "our DFT code", "energy_above_hull_meV_per_atom": 67, "magnetic_order": "none"}, "run_times": {"this_property": ["Our DFT code, r²SCAN single point with Bader charges (10 atoms, 768 k-points): 11 s on 16 vCPUs (AMD EPYC)."]}}